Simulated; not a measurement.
{"formula": "WRh2Pt", "space_group": "I4/mmm", "property": "optical response and colour of a metal", "method": {"name": "r²SCAN", "program": "dft", "known_error": "In our tests on 21 metals, its reflectance near 633 nm missed the measured one by 4 percentage points in the median, but by 19 to 28 in copper, TiN and AuAl₂, and in an earlier test by 38 in VN."}, "notes": ["The spectrum is that of independent particles, without local fields or spin–orbit coupling. The free electrons' damping isn't calculated, but taken as 0.1 eV. The transitions between bands are smeared by 0.1 eV, and their lifetimes, which would smooth peaks and dips, are left out.", "A reflectance is a flat surface's at normal incidence, and the colour is that of its mirror reflection in daylight. They and ε are means over polarisations. The film is free-standing and has that mean ε, and the sunlight is AM1.5G. The sphere is far smaller than the wavelength, and a value for a range is a mean over photon energy. The dip is the lowest clear local minimum from 390 to 750 nm, and its place is only rough.", "The lowest plasmon is taken as the first energy at which ε₁ rises through zero with an ε₂ under 2, or under 5 if that zero is sharp."], "structure": {"cell": {"a": 3.897, "c": 7.628}, "sites": [["W", "2a", 0, 0, 0], ["Rh", "4d", 0, 0.5, 0.25], ["Pt", "2b", 0, 0, 0.5]], "relaxed_in": "r²SCAN", "starting_structure": "a calculated one from the Alexandria database"}, "values": {"unscreened_plasma_energy_of_free_electrons_eV": 5.09, "least_unscreened_plasma_energy_over_polarisations_eV": 4.82, "polarisation_of_plasmon_and_onset": "along c", "lowest_plasmon_eV": null, "interband_onset_eV": null, "reflectance_percent": {"450 nm": 65, "550 nm": 64, "633 nm": 61, "650 nm": 60}, "permittivity_at_633_nm": {"ε1": 13, "ε2": 39}, "dip_in_reflectance": {"wavelength_nm": 700, "reflectance_percent": 58}, "interband_ε2": {"0.5 eV": 111, "0.75 eV": 54, "1 eV": 45, "1.25 eV": 35, "1.5 eV": 35, "2 eV": 40, "3 eV": 36, "5 eV": 7.7}, "colour_CIELAB": {"L*": 84, "a*": -1, "b*": -2, "C*": 2}, "sunlight_absorbed_by_an_opaque_piece_percent": 35, "daylight_through_a_10_nm_film_percent": 9, "width_of_hyperbolic_range_eV": 0.0, "absorption_of_a_small_sphere_in_water_um2_per_um3": {"400 to 700 nm": 6.5, "700 to 1350 nm": 3.6}, "mean_interband_ε2_from_800_to_2500_nm": 49}, "ground_state": {"method": "r²SCAN", "program": "dft", "energy_above_hull_meV_per_atom": 44, "magnetic_order": "none"}, "notes_on_the_results": {"notes": ["The free electrons' plasma energy is 5.09 eV (4.8 across c and 5.6 along c). The plasmon is given for light polarised along c, where the crystal conducts best. That polarisation's ε₁ first rises through zero at 1.21 eV, but with an ε₂ of 28 that is too damped to count as a plasmon. That polarisation has no plasmon up to 24 eV.", "Up to 8 eV, the mean ε₂ of the transitions between bands has a local peak of 44 at 2.2 eV. For light polarised along c, the ε₂ of the transitions between bands is already over 1 at 0.3 eV, the lowest energy that is looked at, so no onset is given.", "At 633 nm, depending on the polarisation, it reflects 63% across c and 57% along c, a contrast of 6 points.", "The absorption of a small sphere of it in water has no strong, clear peak between 0.5 and 5 eV, but rises to 49 μm² per μm³ by 5 eV. The sphere's plasmon needs ε₁ near −3.5 and a small ε₂.", "From 2.48 eV to 2.60 eV, ε₁ is negative for one polarisation and positive for another, and that is the widest of several such stretches. But to count as hyperbolic it has to be larger in size than ε₂ in both, and no such range is 0.05 eV wide. Within that stretch it comes nearest at 2.55 eV, where ε is −2.0 + 39i across c and 2.1 + 45i along c."]}, "run_times": {"this_property": ["r²SCAN single point with independent-particle optics (4 atoms, 1,024 k-points, 73 bands, k·p interpolation between the k-points): 2.0 min on 4 vCPUs (Intel Xeon)."]}}